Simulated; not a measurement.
{"formula": "Hf(HPO4)2·H2O", "space_group": "P2_1/c", "property": "point defect", "of": {"defect": "Al on Hf's site"}, "method": {"name": "r²SCAN+rVV10 supercell at one k-point, searched from several starting structures in PBEsol, corrected for its size, and set against HSE06's band edges", "program": "VASP 6.6.1, with our DFT code for the band edges and the permittivity, and pydefect 0.10.1 for the correction", "known_error": "Twenty-four acceptors' levels were 0.26 eV from measured ones on average, and mostly too deep; formation energies were 0.5 eV off for Schottky and Frenkel pairs, nearly all in halides, and a like calculation of neutral oxygen vacancies was 0.8 eV off."}, "notes": ["Charges from +1 to −1 were calculated, in a supercell of 128 atoms whose images lie 10.2 Å apart. There, at one mean-value k-point, away from Γ, VASP relaxed ten defect structures with PBEsol, and then, with r²SCAN+rVV10, the best at each charge that the defect held. A relaxation stops, often at its first step in the second functional, once it is predicted to gain under 4 meV more in the first or 8 meV in the second, and that gain is counted. One that runs out of steps may have up to 50 meV left. The size correction (after Kumagai and Oba) uses a static permittivity of 5.3 to 7.5 by axis.", "Only the nearest neighbours are listed, so longer bonds may be left out.", "The remaining notes are on the crystal's structure and ground state.", "The gap in r²SCAN+rVV10 is typically 20 to 30% too narrow, by our tests."], "caution": "Some of these results are doubtful; see the notes after them.", "values": {"stable_charges": null, "transition_levels": null}, "structure": {"cell": {"a": 8.872, "b": 5.125, "c": 16.065, "beta": 111.76}, "sites": [["Hf", "4e", 0.2412, 0.2498, 0.4892], ["H", "4e", 0.16, 0.1012, 0.2437], ["H", "4e", 0.2073, 0.6189, 0.2508], ["H", "4e", 0.3251, 0.77, 0.3305], ["H", "4e", 0.4286, 0.7416, 0.7302], ["P", "4e", -0.0057, 0.7502, 0.3845], ["P", "4e", 0.4779, 0.757, 0.6074], ["O", "4e", 0.0476, 0.0296, 0.9112], ["O", "4e", 0.0933, 0.2416, 0.7207], ["O", "4e", 0.1243, 0.1554, 0.5737], ["O", "4e", 0.138, 0.5642, 0.9068], ["O", "4e", 0.2719, 0.722, 0.7658], ["O", "4e", 0.3336, 0.5785, 0.5622], ["O", "4e", 0.3704, 0.1668, 0.908], ["O", "4e", 0.437, 0.0377, 0.5737], ["O", "4e", 0.4769, 0.2459, 0.7893]], "relaxed_in": "r²SCAN+rVV10", "starting_structure": "a calculated one from the Materials Project"}, "ground_state": {"method": "r²SCAN+rVV10", "program": "our DFT code", "energy_above_hull_meV_per_atom": 0, "magnetic_order": "none"}, "notes_on_the_results": {"notes": ["The band edges are HSE06's, by our DFT code, 7.7 eV apart. Aligned by the mean electrostatic potential, HSE06's valence-band top lies 0.85 eV below r²SCAN+rVV10's, and its conduction-band bottom 0.52 eV above r²SCAN+rVV10's, whose gap is 6.31 eV with the supercell's settings. These values leave out spin–orbit coupling, which narrows the ground state's gap by 0.05 eV. Unless it is said below, a deep level stays put while those edges move, so its depth changes by that edge's shift.", "The defect's levels aren't settled, since at a charge of +1 a run didn't finish or didn't settle.", "The study goes on without counting those runs of the defect, so none of the numbers below is settled. As the Fermi level rises through the gap, the defect's charge goes from 0 to −1. (0/−1) lies 2.17 eV above the valence-band top and 5.50 eV below the conduction-band bottom: its hole traps itself on a single O (one with 1 Al and 1 P neighbours). That comes from the closed shell's own orbital, counted from the band edge, which avoids the self-interaction that spreads such a carrier. This level moves with that edge, so HSE06's shift is no part of its depth. A missing state could only deepen the acceptor level.", "At a charge of −1, it has 6 O at 1.88 to 1.92 Å, where Hf had 6 O at 2.04 to 2.08 Å. At a charge of 0 the defect has the trapped hole. 74% of its orbital is on one O, with 17% in all on two more O nearby. The first O's bond to P, of 1.50 Å, lengthens by 0.09 Å, and its bond to Al, of 1.88 Å, lengthens by 0.21 Å. Farther out, two H at 4.35 to 5.79 Å move most, by 0.29 to 0.36 Å.", "Formation energy, not settled: 0.08 eV with the Fermi level in mid-gap (1.74 eV at the valence-band top and −3.76 eV at the conduction-band bottom), under the conditions of growth that favour the defect most, with chemical potentials, counted from the elements at 0 K, of −7.54 eV for Al and −10.21 eV for Hf, in equilibrium with O₂ gas at 1000 K and 1 bar, solid HfP₂O₇ from the Materials Project and solid Al(HPO₄)(H₂PO₄)·H₂O from the Materials Project. Where the energy is below zero, the defect would form until it had moved the Fermi level.", "At a charge of 0 the defect can capture an electron from the conduction-band bottom, which frees 5.50 eV. Its luminescence isn't settled, since its levels aren't, so these numbers are only for information. The atoms then move, by 3.1 amu^½ Å in mass-weighted distance, and give 1.55 eV to phonons, so the emission peaks at 3.95 eV. Of that relaxation, 0.35 eV is the correction for the cell's size, mostly for the ions' polarisation beyond it. The motion and its forces are only those within the cell. By the forces that set off that motion, the phonons' mean energy is 98 meV, and so the Huang–Rhys factor is 16. That makes the band 0.92 eV wide at half its height in the cold, and 0.94 eV at 300 K. The two states' parabolas cross 2.5 eV up, which is the classical barrier to capture without light. Any error in HSE06's gap passes into these energies.", "At a charge of +1 at least one starting structure didn't settle, or rearranged the whole cell, and is left out."]}, "run_times": {"this_property": ["Our DFT code, r²SCAN single point, 2 runs (64 atoms): 12 s (18 k-points) and 21 s (60 k-points) on 16 vCPUs (AMD EPYC).", "Our DFT code, r²SCAN single point with band energies, 3 runs (64 atoms): from 10 s (30 k-points, bands at 4 k-points) to 25 s (18 k-points, bands at 21 k-points) on 16 vCPUs (AMD EPYC), summing to 55 s.", "Our DFT code, HSE06 single point with band energies (64 atoms, 8 k-points, bands at 1 k-point): 4.8 min on 16 vCPUs (AMD EPYC).", "Our DFT code, r²SCAN DFPT Γ-point phonons, permittivity and Born charges with their ground state (64 atoms, 18 k-points): 85 min on 16 vCPUs (AMD EPYC).", "pydefect, finite-size charge corrections, 17 runs: 2 to 5 s each on 4 vCPUs (AMD EPYC), summing to 48 s.", "Its runs, timed or not, include those on the perfect crystal, and any on an element, but not those behind its hull of competing phases."]}}